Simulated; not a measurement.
{"formula": "Pd8Ga2Al", "space_group": "Immm", "property": "optical response and colour of a metal", "method": {"name": "r²SCAN", "program": "dft", "known_error": "In our tests on 21 metals, its reflectance near 633 nm missed the measured one by 4 percentage points in the median, but by 19 to 28 in copper, TiN and AuAl₂, and in an earlier test by 38 in VN."}, "notes": ["The spectrum is that of independent particles, without local fields or spin–orbit coupling. The free electrons' damping isn't calculated, but taken as 0.1 eV. The transitions between bands are smeared by 0.1 eV, and their lifetimes, which would smooth peaks and dips, are left out.", "A reflectance is a flat surface's at normal incidence, and the colour is that of its mirror reflection in daylight. They and ε are means over polarisations. The film is free-standing and has that mean ε, and the sunlight is AM1.5G. The sphere is far smaller than the wavelength, and a value for a range is a mean over photon energy.", "The lowest plasmon is taken as the first energy at which ε₁ rises through zero with an ε₂ under 2, or under 5 if that zero is sharp."], "structure": {"cell": {"a": 4.056, "b": 6.926, "c": 11.69}, "sites": [["Pd", "4g", 0, 0.3066, 0], ["Pd", "4i", 0, 0, 0.1411], ["Pd", "8l", 0, 0.2245, 0.339], ["Ga", "4j", 0.5, 0, 0.3108], ["Al", "2b", 0, 0.5, 0.5]], "relaxed_in": "r²SCAN", "starting_structure": "a calculated one from the Alexandria database"}, "values": {"unscreened_plasma_energy_of_free_electrons_eV": 4.76, "least_unscreened_plasma_energy_over_polarisations_eV": 4.28, "polarisation_of_plasmon_and_onset": "along a", "lowest_plasmon_eV": null, "interband_onset_eV": null, "reflectance_percent": {"450 nm": 60, "550 nm": 61, "633 nm": 61, "650 nm": 61}, "permittivity_at_633_nm": {"ε1": -5.8, "ε2": 21}, "interband_ε2": {"0.5 eV": 79, "0.75 eV": 51, "1 eV": 32, "1.25 eV": 27, "1.5 eV": 25, "2 eV": 21, "3 eV": 10, "5 eV": 5.0}, "plasmonic_quality_−ε1/ε2_at_633_nm": 0.27, "colour_CIELAB": {"L*": 82, "a*": -1, "b*": 1, "C*": 1}, "sunlight_absorbed_by_an_opaque_piece_percent": 35, "daylight_through_a_10_nm_film_percent": 22, "width_of_hyperbolic_range_eV": 0.0, "absorption_of_a_small_sphere_in_water_um2_per_um3": {"400 to 700 nm": 17, "700 to 1350 nm": 5.0}, "mean_interband_ε2_from_800_to_2500_nm": 40}, "ground_state": {"method": "r²SCAN", "program": "dft", "energy_above_hull_meV_per_atom": 32, "magnetic_order": "none"}, "notes_on_the_results": {"notes": ["The free electrons' plasma energy is 4.76 eV (5.1 along a, 4.9 along b and 4.3 along c). The plasmon is given for light polarised along a, where the crystal conducts best. That polarisation's ε₁ first rises through zero at 1.61 eV, but with an ε₂ of 22 that is too damped to count as a plasmon. That polarisation has no plasmon up to 24 eV.", "For light polarised along a, the ε₂ of the transitions between bands is already over 1 at 0.3 eV, the lowest energy that is looked at, so no onset is given.", "At 633 nm, depending on the polarisation, it reflects 57% along a, 63% along b and 62% along c, a contrast of 6 points.", "The absorption of a small sphere of it in water has no strong, clear peak between 0.5 and 5 eV, but rises to 74 μm² per μm³ by 5 eV. The sphere's plasmon needs ε₁ near −3.5 and a small ε₂.", "From 5.65 eV to 6.91 eV, ε₁ is negative for one polarisation and positive for another, and that is the widest of several such stretches. But to count as hyperbolic it has to be larger in size than ε₂ in both, and no such range is 0.05 eV wide. Within that stretch it comes nearest at 6.64 eV, where ε is −0.26 + 4.0i along a, 0.17 + 4.0i along b and 0.27 + 4.0i along c."]}, "run_times": {"this_property": ["r²SCAN single point with independent-particle optics (11 atoms, 432 k-points, 179 bands, k·p interpolation between the k-points): 6.6 min on 4 vCPUs (Intel Xeon)."]}}